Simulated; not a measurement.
{"formula": "SrLaCu4", "space_group": "Pmmm", "property": "relaxed structure and formation energy", "method": {"name": "r²SCAN", "program": "dft", "known_error": "On alloys and other crystals with few anions or none in our tests, it missed measured formation enthalpies by 0.05 eV per atom and volumes by 1.5% on average. Its competing phases and elements may have used any of our builds. Put on one zero, their energies agreed within 0.13 meV per atom in nine of ten, but about one magnetic run in fifty ended in another state."}, "notes": ["A learned potential took the relaxation's first steps, and DFT finished it. No distortion of lower symmetry was looked for, except any that an order of spins or orbitals brings, so the crystal may be unstable against one.", "The hull is built from a list of measured and predicted phases of these elements, in the same method. Most of those were relaxed by a learned potential and then loosely by DFT, which in a few left the potential's cell as it was.", "In our tests the cohesive energies of 22 transition metals missed by 0.4 eV per atom on average, and a compound carries its elements' errors in proportion.", "The states at the Fermi level are averaged over about 0.1 eV.", "A label such as Cu1 counts that element's sites, in the structure's order.", "The formation energy is relative to fcc Sr (ferromagnetic in r²SCAN, unlike the real metal; the moments lower that metal by about 8 meV per Sr atom), double hcp La and fcc Cu.", "Our list of phases has no other structure of this formula, so none was compared."], "structure": {"cell": {"a": 4.047, "b": 4.28, "c": 7.378}, "sites": [["Sr", "1a", 0, 0, 0], ["La", "1g", 0, 0.5, 0.5], ["Cu", "2s", 0.5, 0, 0.3352], ["Cu", "2t", 0.5, 0.5, 0.17]], "relaxed_in": "r²SCAN", "before_relaxation": {"source": "a calculated one from the Alexandria database", "space_group": "Pmmm", "cell": {"a": 4.049, "b": 4.326, "c": 7.445}, "sites": [["Sr", "1a", 0, 0, 0], ["La", "1g", 0, 0.5, 0.5], ["Cu", "2s", 0.5, 0, 0.3355], ["Cu", "2t", 0.5, 0.5, 0.1706]]}}, "values": {"formation_energy_eV_per_atom": -0.098, "energy_above_hull_meV_per_atom": 39, "cohesive_energy_eV_per_atom": 3.65, "band_gap_eV": 0.0, "states_at_fermi_level_per_eV_per_atom": 0.65, "unenhanced_sommerfeld_coefficient_mJ_per_K2_per_mol_of_atoms": 1.52, "density_g_per_cm3": 6.25, "volume_Å3_per_atom": 21.3, "magnetic_order": "none", "dimensions_of_bonding": 3, "is_polar": false, "nearest_neighbours_Å": {"Cu–Cu": 2.43, "La–Cu": 3.17, "Sr–Cu": 3.2}, "neighbours": {"Sr": "12 Cu at 3.20 Å", "La": "12 Cu (4 at 3.17 and 8 at 3.19 Å)", "Cu1": "3 Cu (1 at 2.43 and 2 at 2.46 Å), 4 La at 3.19 Å and 2 Sr at 3.20 Å", "Cu2": "3 Cu (2 at 2.46 and 1 at 2.51 Å), 2 La at 3.17 Å and 4 Sr at 3.20 Å"}, "lowest_mixture_of_other_formulas": [{"formula": "LaCu2", "space_group": "P6/mmm", "share_of_atoms": 0.333, "formation_energy_eV_per_atom": -0.195, "structure_is_from": "the Materials Project"}, {"formula": "LaCu5", "space_group": "P6/mmm", "share_of_atoms": 0.333, "formation_energy_eV_per_atom": -0.137, "structure_is_from": "the Materials Project"}, {"formula": "SrCu", "space_group": "P6_3/mmc", "share_of_atoms": 0.333, "formation_energy_eV_per_atom": -0.076, "structure_is_from": "the Materials Project"}], "energy_above_that_mixture_meV_per_atom": 39}, "notes_on_the_results": {"notes": ["The relaxed crystal is itself among the listed phases, one from Alexandria.", "No lower state came from starting with parallel or opposed spins."]}, "run_times": {"relaxation_and_ground_state": ["The learned potential PET-MAD, first guess at the structure, which DFT may not use (6 atoms): 16 s on 4 vCPUs (Intel Xeon).", "r²SCAN single point, 13 runs: from 7 s (6 atoms, 256 k-points, light settings) to 37 s (12 atoms, 128 k-points, spin-polarised, light settings) on 4 vCPUs (Intel Xeon), summing to 3.9 min.", "r²SCAN relaxation (6 atoms, 320 k-points, 5 steps): 16 s on 4 vCPUs (Intel Xeon 6975P-C).", "r²SCAN single point with band energies (6 atoms, 336 k-points, bands at 296 k-points): 24 s on 4 vCPUs (Intel Xeon 6975P-C).", "Together these used 19 vCPU-minutes."]}}